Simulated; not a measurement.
{"formula": "ScRuIn5", "space_group": "P4/mmm", "property": "relaxed structure and formation energy", "method": {"name": "r²SCAN", "program": "dft", "known_error": "On alloys and other crystals with few anions or none in our tests, it missed measured formation enthalpies by 0.05 eV per atom and volumes by 1.5% on average. Its competing phases and elements may have used any of our builds. Put on one zero, their energies agreed within 0.13 meV per atom in nine of ten, but about one magnetic run in fifty ended in another state."}, "notes": ["A learned potential took the relaxation's first steps, and DFT finished it. No distortion of lower symmetry was looked for, except any that an order of spins or orbitals brings, so the crystal may be unstable against one.", "The hull is built from a list of measured and predicted phases of these elements, in the same method. Most of those were relaxed by a learned potential and then loosely by DFT, which in a few left the potential's cell as it was.", "In our tests the cohesive energies of 22 transition metals missed by 0.4 eV per atom on average, and a compound carries its elements' errors in proportion.", "The states at the Fermi level are averaged over about 0.1 eV.", "A label such as In1 counts that element's sites, in the structure's order.", "The formation energy is relative to hcp Sc (ferromagnetic in r²SCAN, unlike the real metal; the moments lower that metal by about 40 meV per Sc atom), hcp Ru and tetragonal In.", "Our list of phases has no other structure of this formula, so none was compared."], "structure": {"cell": {"a": 4.563, "c": 7.348}, "sites": [["Sc", "1a", 0, 0, 0], ["Ru", "1b", 0, 0, 0.5], ["In", "1c", 0.5, 0.5, 0], ["In", "4i", 0, 0.5, 0.2969]], "relaxed_in": "r²SCAN", "before_relaxation": {"source": "a calculated one from the Alexandria database", "space_group": "P4/mmm", "cell": {"a": 4.61, "c": 7.373}, "sites": [["Sc", "1a", 0, 0, 0], ["Ru", "1b", 0, 0, 0.5], ["In", "1c", 0.5, 0.5, 0], ["In", "4i", 0, 0.5, 0.2966]]}}, "values": {"formation_energy_eV_per_atom": -0.315, "energy_above_hull_meV_per_atom": 24, "cohesive_energy_eV_per_atom": 3.5, "band_gap_eV": 0.0, "states_at_fermi_level_per_eV_per_atom": 0.42, "unenhanced_sommerfeld_coefficient_mJ_per_K2_per_mol_of_atoms": 0.98, "density_g_per_cm3": 7.82, "volume_Å3_per_atom": 21.86, "magnetic_order": "none", "dimensions_of_bonding": 3, "is_polar": false, "nearest_neighbours_Å": {"Ru–In": 2.73, "In–In": 2.98, "Sc–In": 3.16}, "neighbours": {"Sc": "12 In (8 at 3.16 and 4 at 3.23 Å)", "Ru": "8 In at 2.73 Å [cube]", "In1": "8 In at 3.16 Å and 4 Sc at 3.23 Å [cuboctahedron]", "In2": "2 Ru at 2.73 Å, 7 In (1 at 2.98, 2 at 3.16 and 4 at 3.23 Å) and 2 Sc at 3.16 Å"}, "shortest_distances_of_other_pairs_Å": {"Sc–Ru": 3.67}, "lowest_mixture_of_other_formulas": [{"formula": "RuIn3", "space_group": "P4_2/mnm", "share_of_atoms": 0.571, "formation_energy_eV_per_atom": -0.243, "structure_is_from": "the Materials Project"}, {"formula": "ScIn2", "space_group": "Cmmm", "share_of_atoms": 0.429, "formation_energy_eV_per_atom": -0.467, "structure_is_from": "the Materials Project"}], "energy_above_that_mixture_meV_per_atom": 24}, "notes_on_the_results": {"notes": ["No lower state came from starting with parallel or opposed spins."]}, "run_times": {"relaxation_and_ground_state": ["The learned potential PET-MAD, first guess at the structure, which DFT may not use (7 atoms): 9 s on 4 vCPUs (AMD EPYC).", "r²SCAN single point, 10 runs: from 6 s (7 atoms, 216 k-points, light settings) to 32 s (14 atoms, 108 k-points, spin-polarised, light settings) on 4 vCPUs (AMD EPYC), summing to 3.0 min.", "r²SCAN relaxation (7 atoms, 256 k-points, 5 steps): 21 s on 4 vCPUs (AMD EPYC).", "r²SCAN single point with band energies (7 atoms, 294 k-points, bands at 157 k-points): 14 s on 4 vCPUs (AMD EPYC).", "Together these used 15 vCPU-minutes."]}}